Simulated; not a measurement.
{"formula": "SrZnSbF", "space_group": "P4/nmm", "property": "surface energy and band edges", "of": {"face": "(1 0 0)", "termination": "SrZnSbF, with SrZnSbF at 2.15 Å beneath it as cut"}, "method": {"name": "r²SCAN on a slab, with HSE06 for the band edges that are marked so", "program": "dft", "known_error": "In our tests on ten faces, ionisation energies were on average 0.4 eV off in HSE06 and 0.8 in r²SCAN, and up to 1.1 and 1.7 too low (MgO), and seven faces' affinities 0.3 and 0.4 eV off on average, and up to 0.9 and 1.2; the surface energy is untested."}, "notes": ["The band edges are the crystal's own, and leave out the face's states in the gap.", "The cut breaks 9.8 Sr–Sb (3.50 Å), 4.9 Sr–F (2.51 Å), 4.9 Zn–Sb (2.73 Å) and 4.9 Zn–Zn (3.04 Å) bonds per nm², for the two new faces together.", "The Zn–Zn pairs were taken for bonds by their distances alone. Here those atoms are at most weakly bonded to each other, so those pairs are better read as contacts.", "The slab is bare and stoichiometric. A learned potential (PET-OMat) chose its cut and starting positions, from which r²SCAN relaxed it, with its middle held. A reconstruction may have been missed.", "The remaining notes are on the crystal's structure and ground state.", "With spin–orbit coupling a gap in r²SCAN is usually too narrow, so it needn't be nearer the real one than the gap without."], "caution": "Some of these results are doubtful; see the notes after them.", "structure": {"origin_choice": 2, "cell": {"a": 4.296, "c": 9.467}, "sites": [["Sr", "2c", 0.25, 0.25, 0.3619], ["Zn", "2a", 0.75, 0.25, 0], ["Sb", "2c", 0.25, 0.25, 0.8227], ["F", "2b", 0.75, 0.25, 0.5]], "relaxed_in": "r²SCAN", "starting_structure": "a calculated one from the Materials Project", "slab": {"atoms": 40, "thickness_A": 21.5, "surface_cell": {"a": 4.3, "b": 9.47, "gamma": 90.0}}}, "values": {"surface_energy_J_per_m2": 0.6, "ionisation_energy_eV": 3.38, "electron_affinity_eV": 3.21, "ionisation_energy_hse06_eV": 3.55, "electron_affinity_hse06_eV": 2.99, "gap_at_face_eV": 0.02, "filled_surface_states_above_valence_top_eV": 0.15, "tensile_surface_stress_averaged_over_directions_N_per_m": 0.0, "outer_atoms_move_out_from_slab_middle_A": {"Sr": -0.27, "Zn": -0.28, "Sb": 0.22, "F": -0.17}}, "ground_state": {"method": "r²SCAN", "program": "dft", "energy_above_hull_meV_per_atom": 0, "magnetic_order": "none"}, "notes_on_the_results": {"notes": ["The values leave out spin–orbit coupling, which takes the crystal's gap from 0.17 to 0.00 eV, and can move both band edges. If it inverts the bands, the real face may have states that cross the gap.", "The remaining notes are on the crystal's structure and ground state.", "In r²SCAN, a gap as narrow as this crystal's is often half the real one, or less."]}, "run_times": {"this_property": ["The learned potential PET-OMat, first guess at the structure, which DFT may not use (8 atoms): 10 s on 4 vCPUs (AMD EPYC).", "The learned potential PET-OMat, screening and relaxations of candidate slabs, 3 runs (at most 128 atoms): from 25 s (1 face) to 3.4 min (12 faces) on 16 vCPUs (Intel Xeon), summing to 4.3 min.", "r²SCAN relaxation in a fixed cell, 8 runs (cell with vacuum): from 21 s (24 atoms, 18 k-points, 7 steps) to 58 s (40 atoms, 18 k-points, 6 steps) on 16 vCPUs (AMD EPYC), summing to 4.8 min.", "r²SCAN single point, 8 runs (21 k-points, cell with vacuum): from 13 s (24 atoms) to 37 s (48 atoms) on 16 vCPUs (AMD EPYC), summing to 3.0 min.", "r²SCAN single point, 7 runs: from 12 s (8 atoms, 168 k-points) to 57 s (32 atoms, 8 k-points, cell with vacuum) on 4 vCPUs (AMD EPYC), summing to 3.5 min.", "r²SCAN single point with band energies, 4 runs (21 k-points, bands at 21 k-points, cell with vacuum): from 52 s (40 atoms) to 1.9 min (48 atoms) on 16 vCPUs (AMD EPYC), summing to 4.8 min.", "r²SCAN single point with band energies (8 atoms, 147 k-points, bands at 1 k-point): 10 s on 4 vCPUs (AMD EPYC).", "HSE06 single point (8 atoms, 147 k-points): 18 s on 16 vCPUs (AMD EPYC).", "HSE06 single point with band energies, 5 runs (8 atoms, 147 k-points): from 26 s (bands at 5 k-points) to 37 s (bands at 9 k-points) on 16 vCPUs (AMD EPYC), summing to 2.7 min.", "HSE06 single point, 4 runs (8 k-points, cell with vacuum): from 7.7 min (24 atoms) to 32 min (32 atoms) on 16 vCPUs (AMD EPYC), summing to 66 min.", "Together these used 23 vCPU-hours.", "These runs were for 4 cuts of its faces together."]}}